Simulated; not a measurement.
{"formula": "Au3NbTe2Se2", "space_group": "Cmm2", "property": "spin–orbit splittings at the band edges", "method": {"name": "r²SCAN with spin–orbit coupling", "program": "dft", "known_error": "In our tests on 11 semiconductors with no atom heavier than tellurium, r²SCAN's split-off energies were typically 5% under the measured ones (in Carrier and Wei, arXiv:cond-mat/0403409), while its gaps are usually too narrow, and its spin splittings have had only one test against measurement (Sakano et al., arXiv:1205.3005)."}, "notes": ["The bands, and so the gap, were made self-consistent with spin–orbit coupling, with no atom moved.", "Coordinates of k are in the reciprocal axes of the conventional cell.", "The remaining notes are on the crystal's structure and ground state.", "Without spin–orbit coupling, a narrow gap in r²SCAN+rVV10 of a compound of Sb, Te, Hg or Tl can be too wide as well as too narrow."], "values": {"r²SCAN_gap_without_the_coupling_eV": 1.05, "r²SCAN_gap_with_the_coupling_eV": 1.01, "valence_top_at": "near k = (0, 0.98, 0.5)", "conduction_bottom_at": "Γ", "valence_spin_splitting_meV": 10, "valence_spin_splitting_coefficient_α_eV_Å": 0.36, "conduction_spin_splitting_meV": 0, "conduction_spin_splitting_coefficient_α_eV_Å": 0.13}, "structure": {"cell": {"a": 8.468, "b": 8.817, "c": 6.085}, "sites": [["Au", "2a", 0, 0, 0], ["Au", "4c", 0.25, 0.25, 0.4862], ["Nb", "2a", 0, 0, 0.495], ["Te", "4d", 0.2668, 0, 0.2345], ["Se", "4e", 0, 0.2304, 0.7309]], "relaxed_in": "r²SCAN+rVV10", "starting_structure": "a calculated one from the Open Quantum Materials Database"}, "ground_state": {"method": "r²SCAN+rVV10", "program": "dft", "energy_above_hull_meV_per_atom": 129, "magnetic_order": "none"}, "notes_on_the_results": {"notes": ["Without the coupling, the valence edge at the zone-boundary point k = (0, 1, 0.5) has three levels within 197 meV. With it, the second pair of levels there lies 158 meV lower than the first, and the third 243 meV lower. The closest fit to one threefold level has a split-off energy of 150 meV, with the reverse of the coupling's sign in p orbitals. That doesn't count as a value, since the fit misses one of the levels by 20 meV.", "Without the coupling, the conduction edge isn't a threefold level that lies clear of the other bands, so it gets no split-off energy.", "Spins at the valence edge: the band's two branches lie 10 meV apart. The edge lies 0.015 Å⁻¹ from the zone-boundary point k = (0, 1, 0.5), where time reversal makes them meet, and 3.0 meV higher than the band there. Near that point they part by 2αk, with a linear coefficient α of 0.36 eV Å along [0 1 0], 0.28 along [1 0 0], and next to nothing at right angles to both. The spins mix Rashba's pattern with Dresselhaus's. Their component along any one axis makes up at most 89% of their squared length, with each direction of k weighted by its splitting squared. But the spin–orbit field that splits the branches keeps less to one axis than the spins do, since they follow it more fully along some axes than along others. The field's share, which is the largest α² over the sum of α² along α's three principal axes, is 62%, and counts as the overall share. Rashba's pattern makes up 81% of the spins' squared length, with the same weights.", "Spins at the conduction edge: the band's two branches lie within 1 meV of each other. Near Γ they part by 2αk, with a linear coefficient α of 0.13 eV Å along [0 1 0], 0.06 along [1 0 0], and next to nothing at right angles to both. The spins circle round the point at right angles to k, in Rashba's pattern. Their component along any one axis makes up at most 83% of their squared length, with each direction of k weighted by its splitting squared. Rashba's pattern makes up 87% of the spins' squared length, with the same weights."]}, "run_times": {"this_property": ["r²SCAN single point, 2 runs (8 atoms): 9 s (36 k-points) and 22 s (180 k-points) on 4 vCPUs (AMD EPYC).", "r²SCAN single point with band energies, 3 runs (8 atoms, 36 k-points): from 13 s (bands at 7 k-points) to 27 s (bands at 70 k-points) on 4 vCPUs (AMD EPYC), summing to 57 s.", "r²SCAN+SOC single point with band energies (8 atoms, 36 k-points, with a search for the band edges over many further k-points): 41 s on 16 vCPUs (AMD EPYC).", "Together these used 17 vCPU-minutes."]}}